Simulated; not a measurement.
{"material": "amorphous SiO₂/largely crystalline HfO₂ with an oxide layer of 50% Bi and 50% La", "family": "dipole layers between amorphous silica and largely crystalline hafnia", "design": {"dopant": "La", "codopant": "Bi", "share": 50}, "added_cations_1e14_per_cm2": {"Bi": 3.63, "La": 3.63}, "method": "Learned potentials made this structure. NEP89 quenched the two films, and PET-MAD relaxed them, and then, with every mass set to 25 u, melted the middle of the stack at 5000 K, held it at 3200 K for 4.5 ps, cooled it to 1400 K in 9 ps and then to 100 K, and relaxed it. r²SCAN at 500 eV (PAW, Γ point, dipole correction) then relaxed it for up to 12 steps, towards 0.12 eV/Å. Atoms tagged 0 stayed where the potentials put them, and those tagged 2 moved as one body. The undoped stacks' and crystalline oxides' values were calculated beforehand in the DFT code, with the same PAW files. A threshold shift is the vacuum step of a blank, which is the same stack with a layer of HfO₂, less this stack's.", "check_against_measurements": "This method missed its check: for six elements, differences between mean shifts were 0.32 V off, where 0.25 was allowed and predicting no change gives 0.44. That supports a large change's direction, and not its size. The other quantities are unchecked. No measured shift was compared for Bi.", "limits": "There is no silicon channel, gate metal or fixed charge, and the layer was put at the interface by hand. The potentials have no explicit long-range electrostatics. PET-MAD's energies favour large dipoles more than r²SCAN's do, so it probably exaggerates differences between layers. The slab's free faces can set its gap. The melt's height is fixed by an assumed volume for each oxide, which the added thickness mostly repeats.", "note": "This is one small glass. Its step scatters from glass to glass by 0.6 to 1.2 V, depending on the layer, so only the mean of many is a prediction. A state's shares are as the DFT code divides it among the atoms, and another division would give other shares.", "zero_of_the_shifts": "The blank only adds HfO₂ to HfO₂, which should shift nothing, yet its vacuum step lies 0.26 ± 0.05 V from that of the stack with no layer, for an unknown cause. So the zero of these shifts is unsure by about that much, and those from the blank were mostly more negative than the measured ones.", "threshold_shift_of_all_cells_V": {"mean": -0.727, "standard_error": 0.077, "cells": 128, "mean_from_the_stack_with_no_layer": -0.463}, "r2SCAN": {"vacuum_step_hafnia_less_silica_eV": -0.625, "slab_gap_eV": 3.0, "highest_filled_state_shares": {"O": 0.95, "Si": 0.0, "Hf": 0.05, "La": 0.0, "Bi": 0.0}, "lowest_empty_state_shares": {"O": 0.43, "Si": 0.02, "Hf": 0.02, "La": 0.01, "Bi": 0.52}, "threshold_shift_V": -1.015, "largest_force_left_eV_per_angstrom": 0.073, "dopants": {"Bi": {"effective_coordination_number": 3.59, "oxygen_bond_angstrom": 2.206, "share_of_its_oxygens_on_Si": 0.56, "share_of_its_oxygens_on_Hf": 0.38}, "La": {"effective_coordination_number": 5.39, "oxygen_bond_angstrom": 2.43, "share_of_its_oxygens_on_Si": 0.6, "share_of_its_oxygens_on_Hf": 0.45}}, "Si_O_Si_bridges": 37, "oxygens_on_one_Si": 22, "O_O_bonds": 0}, "HSE06_on_that_structure": {"vacuum_step_hafnia_less_silica_eV": -0.689, "slab_gap_eV": 3.934}, "structure_from_the_learned_potentials": {"cell_angstrom": [10.5, 10.5, 29.0], "elements": "O O Si O Si O Si O O O O Si O Si O O Si O O O O O O Si O O O O Si O O O Si Si Si O O Si O O Si O Si O O Si Si O O Si O Si Si O Si Si O O O O O O O O O O O Si O O Si Si O O Hf Hf O O O Hf Hf O O O O Hf Hf O Hf O Hf Hf O O O O O O O Hf Hf O O O O O O O O O Hf Hf O O O Hf Hf O O Hf O Hf O O O O Hf O Hf Hf O Hf Hf O O O O O Hf O Hf O O O O La Bi O La O O O La Bi O O Bi La O O O Bi O O", "tags": "00001100111011010101000000110000100001011011001110101111010001100100101011122122111212212221211121221111211112211212122221222111222112221212122111111111111111111111", "positions_angstrom": [[2.664, 7.051, 7.223], [5.564, 3.476, 7.694], [6.219, 0.589, 6.724], [2.446, 10.055, 8.634], [0.288, 3.43, 14.127], [5.66, 0.744, 9.953], [6.163, 3.412, 6.193], [1.375, 8.033, 5.19], [5.52, 10.029, 12.506], [2.406, 7.539, 12.075], [9.804, 6.805, 12.023], [8.824, 4.387, 7.012], [5.809, 1.35, 17.715], [0.947, 10.297, 19.173], [7.292, 1.156, 7.836], [0.961, 2.941, 9.844], [5.41, 6.345, 5.7], [3.656, 6.974, 9.678], [6.736, 7.254, 5.391], [0.103, 10.404, 9.72], [0.376, 8.959, 7.441], [8.032, 5.595, 7.691], [9.531, 3.603, 8.252], [0.558, 3.048, 8.274], [3.46, 4.846, 8.272], [6.916, 9.828, 5.989], [6.16, 0.458, 14.94], [8.617, 1.06, 16.541], [0.179, 8.973, 5.843], [4.008, 6.889, 5.006], [3.392, 2.081, 8.294], [5.607, 4.732, 5.376], [0.049, 3.101, 11.2], [7.649, 8.38, 6.182], [3.836, 6.4, 8.15], [9.908, 4.815, 5.871], [5.872, 1.86, 5.727], [9.571, 0.164, 10.921], [5.21, 6.528, 7.299], [1.281, 8.157, 9.813], [5.561, 9.695, 14.123], [7.77, 8.082, 7.792], [2.253, 7.099, 10.533], [9.516, 6.7, 9.436], [9.162, 8.438, 5.544], [3.307, 0.58, 7.672], [8.036, 6.802, 8.744], [7.005, 6.706, 9.983], [7.437, 7.075, 20.071], [0.934, 4.253, 5.765], [9.563, 4.419, 10.942], [4.21, 3.451, 8.558], [7.145, 1.206, 9.481], [6.759, 8.535, 14.111], [1.006, 9.395, 8.853], [4.281, 1.837, 17.202], [0.987, 2.714, 5.144], [4.724, 3.143, 16.29], [1.383, 4.032, 7.295], [1.86, 5.415, 5.132], [4.829, 0.07, 7.42], [8.077, 0.025, 10.254], [3.359, 0.75, 16.492], [2.594, 0.757, 6.217], [7.766, 3.491, 6.212], [9.597, 9.572, 12.129], [0.278, 0.039, 5.336], [2.464, 6.873, 5.603], [9.163, 3.279, 14.094], [0.528, 1.597, 7.525], [10.184, 5.938, 10.71], [1.073, 1.298, 5.996], [5.638, 6.78, 15.887], [9.801, 1.678, 11.472], [7.464, 5.106, 20.078], [2.337, 8.741, 23.573], [0.866, 8.744, 22.18], [8.895, 8.636, 17.847], [8.837, 8.752, 21.973], [2.339, 1.74, 23.573], [8.633, 8.59, 19.88], [2.4, 6.819, 19.682], [5.962, 2.713, 12.59], [1.191, 10.493, 23.994], [2.283, 10.275, 20.088], [2.338, 5.238, 23.571], [10.254, 3.491, 22.458], [5.898, 5.207, 18.693], [7.591, 5.243, 23.557], [3.636, 6.99, 23.943], [5.001, 6.992, 22.468], [2.165, 2.259, 20.137], [3.635, 10.491, 23.948], [4.964, 3.518, 20.439], [0.806, 4.12, 17.802], [0.414, 6.535, 17.732], [8.838, 1.742, 21.975], [7.43, 2.952, 19.715], [0.87, 5.24, 22.175], [4.999, 10.492, 22.47], [0.577, 5.438, 19.545], [7.038, 6.151, 12.876], [1.143, 9.363, 17.871], [9.174, 7.332, 15.185], [3.583, 8.746, 21.987], [3.919, 8.778, 17.888], [10.158, 7.099, 20.363], [2.348, 4.196, 19.937], [4.938, 10.46, 20.389], [6.113, 8.743, 22.174], [5.002, 3.491, 22.467], [7.299, 6.588, 14.785], [9.065, 4.963, 19.031], [6.115, 1.74, 22.181], [0.867, 3.413, 12.556], [10.256, 6.992, 22.456], [10.386, 8.103, 16.636], [8.888, 6.995, 23.926], [6.445, 10.49, 23.992], [7.59, 8.743, 23.559], [8.841, 5.244, 21.972], [2.898, 9.29, 16.31], [1.191, 3.492, 23.994], [8.886, 10.495, 23.936], [3.587, 1.739, 21.987], [0.607, 9.643, 15.324], [5.389, 5.083, 16.814], [1.82, 7.446, 15.812], [7.593, 1.741, 23.563], [10.253, 10.495, 22.46], [3.635, 3.487, 23.943], [3.533, 8.599, 19.837], [5.821, 1.677, 19.764], [6.115, 5.243, 22.173], [6.446, 3.495, 23.988], [1.193, 6.989, 23.989], [0.159, 3.39, 20.393], [8.886, 3.493, 23.928], [1.661, 5.419, 16.598], [3.587, 5.238, 21.987], [3.946, 5.369, 19.709], [0.869, 1.743, 22.178], [6.447, 6.994, 23.987], [10.169, 10.094, 20.149], [7.562, 2.634, 10.019], [9.41, 2.654, 18.491], [7.122, 10.059, 17.244], [1.292, 5.759, 10.489], [6.737, 4.392, 11.048], [4.159, 9.193, 14.764], [0.788, 2.059, 14.895], [4.812, 7.08, 20.39], [6.944, 2.612, 14.713], [4.605, 1.476, 11.56], [4.667, 3.463, 10.136], [3.477, 5.335, 17.542], [0.65, 7.895, 13.285], [7.311, 8.315, 11.797], [0.937, 1.392, 18.771], [7.089, 4.7, 15.691], [7.463, 10.404, 19.306], [9.786, 0.655, 14.692], [0.972, 4.713, 14.851], [3.73, 2.104, 18.744]]}, "structure_after_r2SCAN": {"cell_angstrom": [10.5, 10.5, 29.0], "elements": "O O Si O Si O Si O O O O Si O Si O O Si O O O O O O Si O O O O Si O O O Si Si Si O O Si O O Si O Si O O Si Si O O Si O Si Si O Si Si O O O O O O O O O O O Si O O Si Si O O Hf Hf O O O Hf Hf O O O O Hf Hf O Hf O Hf Hf O O O O O O O Hf Hf O O O O O O O O O Hf Hf O O O Hf Hf O O Hf O Hf O O O O Hf O Hf Hf O Hf Hf O O O O O Hf O Hf O O O O La Bi O La O O O La Bi O O Bi La O O O Bi O O", "tags": "00001100111011010101000000110000100001011011001110101111010001100100101011122122111212212221211121221111211112211212122221222111222112221212122111111111111111111111", "positions_angstrom": [[2.664, 7.051, 7.223], [5.564, 3.476, 7.694], [6.219, 0.589, 6.724], [2.446, 10.055, 8.634], [0.204, 3.679, 14.0], [5.606, 0.859, 9.896], [6.163, 3.412, 6.193], [1.375, 8.033, 5.19], [5.498, 10.137, 12.349], [2.478, 7.423, 12.078], [9.902, 6.776, 12.037], [8.824, 4.387, 7.012], [5.732, 1.663, 17.418], [0.869, 10.637, 18.955], [7.292, 1.156, 7.836], [0.986, 2.943, 9.827], [5.41, 6.345, 5.7], [3.676, 7.002, 9.657], [6.736, 7.254, 5.391], [0.064, 10.418, 9.676], [0.376, 8.959, 7.441], [8.032, 5.595, 7.691], [9.531, 3.603, 8.252], [0.558, 3.048, 8.274], [3.46, 4.846, 8.272], [6.916, 9.828, 5.989], [6.094, 0.633, 14.762], [8.505, 1.307, 16.276], [0.179, 8.973, 5.843], [4.008, 6.889, 5.006], [3.392, 2.081, 8.294], [5.607, 4.732, 5.376], [0.036, 3.142, 11.144], [7.649, 8.38, 6.182], [3.836, 6.4, 8.15], [9.908, 4.815, 5.871], [5.872, 1.86, 5.727], [9.528, 0.208, 10.866], [5.21, 6.528, 7.299], [1.306, 8.21, 9.877], [5.54, 9.842, 13.962], [7.77, 8.082, 7.792], [2.277, 7.091, 10.524], [9.502, 6.76, 9.447], [9.162, 8.438, 5.544], [3.307, 0.58, 7.672], [8.036, 6.807, 8.737], [6.976, 6.732, 9.941], [7.35, 7.418, 19.802], [0.934, 4.253, 5.765], [9.562, 4.454, 10.859], [4.21, 3.451, 8.558], [7.103, 1.285, 9.461], [6.76, 8.713, 13.988], [1.002, 9.4, 8.861], [4.191, 2.14, 16.93], [0.987, 2.714, 5.144], [4.615, 3.444, 16.011], [1.383, 4.032, 7.295], [1.86, 5.415, 5.132], [4.829, 0.07, 7.42], [8.03, 0.103, 10.206], [3.287, 1.05, 16.197], [2.594, 0.757, 6.217], [7.766, 3.491, 6.212], [9.491, 9.618, 12.052], [0.278, 0.039, 5.336], [2.464, 6.873, 5.603], [9.088, 3.499, 13.905], [0.528, 1.597, 7.525], [10.214, 5.969, 10.685], [1.073, 1.298, 5.996], [5.61, 7.016, 15.668], [9.802, 1.716, 11.428], [7.402, 5.451, 19.822], [2.24, 9.103, 23.3], [0.77, 9.106, 21.906], [8.815, 8.947, 17.596], [8.74, 9.114, 21.699], [2.242, 2.101, 23.299], [8.511, 8.954, 19.637], [2.308, 7.16, 19.428], [5.928, 2.832, 12.561], [1.094, 10.854, 23.72], [2.194, 10.66, 19.886], [2.241, 5.599, 23.297], [10.158, 3.852, 22.184], [5.814, 5.565, 18.47], [7.495, 5.604, 23.284], [3.539, 7.352, 23.669], [4.904, 7.353, 22.194], [2.066, 2.593, 19.866], [3.538, 10.852, 23.674], [4.877, 3.858, 20.163], [0.736, 4.41, 17.556], [0.4, 6.823, 17.505], [8.741, 2.103, 21.702], [7.349, 3.301, 19.393], [0.773, 5.602, 21.901], [4.902, 10.853, 22.196], [0.494, 5.772, 19.325], [7.049, 6.281, 12.801], [1.115, 9.616, 17.728], [9.204, 7.566, 15.009], [3.487, 9.107, 21.713], [3.874, 9.134, 17.648], [10.069, 7.448, 20.098], [2.273, 4.528, 19.69], [4.858, 10.841, 20.121], [6.016, 9.104, 21.9], [4.905, 3.852, 22.193], [7.328, 6.775, 14.665], [8.992, 5.316, 18.758], [6.018, 2.101, 21.907], [0.864, 3.496, 12.478], [10.16, 7.353, 22.182], [10.342, 8.397, 16.479], [8.791, 7.356, 23.652], [6.348, 10.851, 23.718], [7.493, 9.104, 23.285], [8.744, 5.605, 21.698], [2.832, 9.594, 16.074], [1.094, 3.853, 23.72], [8.79, 10.856, 23.662], [3.49, 2.1, 21.713], [0.65, 9.916, 15.193], [5.315, 5.361, 16.605], [1.778, 7.681, 15.557], [7.496, 2.102, 23.289], [10.156, 10.856, 22.186], [3.538, 3.849, 23.669], [3.396, 8.924, 19.577], [5.733, 2.031, 19.492], [6.018, 5.604, 21.899], [6.349, 3.857, 23.714], [1.097, 7.35, 23.715], [0.067, 3.722, 20.116], [8.789, 3.855, 23.655], [1.605, 5.682, 16.366], [3.49, 5.599, 21.713], [3.869, 5.712, 19.461], [0.772, 2.104, 21.904], [6.35, 7.355, 23.713], [10.072, 10.451, 19.898], [7.547, 2.707, 9.989], [9.332, 3.009, 18.186], [6.993, 10.313, 17.011], [1.304, 5.769, 10.378], [6.74, 4.48, 11.049], [4.112, 9.377, 14.571], [0.687, 2.381, 14.892], [4.713, 7.453, 20.118], [6.886, 2.804, 14.669], [4.567, 1.603, 11.519], [4.642, 3.507, 10.133], [3.401, 5.636, 17.318], [0.724, 7.92, 13.272], [7.266, 8.47, 11.677], [0.85, 1.71, 18.493], [7.097, 4.932, 15.637], [7.374, 10.724, 19.058], [9.792, 0.888, 14.522], [0.849, 5.043, 14.601], [3.642, 2.432, 18.455]]}, "run_times": ["melt and quench of 2 cells with the learned potential PET-MAD, 64 runs (164 atoms): 2,328 to 7,603 s each on 4 vCPUs (AMD EPYC, Intel Xeon).", "r²SCAN relaxation, 128 runs (164 atoms): 131 to 1,027 s each on 16 vCPUs (AMD EPYC, Intel Xeon).", "HSE06 single point, 4 runs (164 atoms): 417 to 1,067 s each on 16 vCPUs (AMD EPYC, Intel Xeon)."]}